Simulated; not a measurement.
{"formula": "Ni2GaSe2S", "space_group": "Cc", "property": "orbital make-up of the electronic states", "method": {"name": "r²SCAN, with Löwdin's projections of the states", "program": "our DFT code", "known_error": "In our tests on 61 crystals, our DFT code and VASP agreed within 0.05 eV on a centre and 1 point on a share nine times in ten, but another choice of orbitals often changes a share by 10 to 60% of itself, and typically moves a centre by 0.1 eV, or by 0.3 for an early metal's d and 0.7 for a metal's p."}, "notes": ["Our DFT code projects the states on free atoms' orbitals, made orthogonal by Löwdin's method, and our own script averages over energy, so counts and shares are approximate.", "A shell's centre is the mean energy of the middle 80% of its filled states, over all its element's atoms, and its marks are the means around their 10% and 90% points. Its count includes its share of the bonds, so a formally empty shell has one too.", "Energies are from the Fermi level, and states are counted down to −12 eV, or −17 for Ga 4s, Ga 4p, Se 4p and S 3p. A shell may have gaps between its marks, so its centre is a mean and needn't be a level. Weight in a distant band can pull a mark far out, and the centre too.", "Densities of states are of both spins, and are converged to about 5%, except beside narrow peaks and in dips. Those at the Fermi level are averaged over about 0.1 eV, so beside a steep edge they take in its tail.", "The rest of the states lies in shells that aren't named, such as most elements' outer s, or in no orbital, as between the atoms. Most metals' empty p shells aren't projected on, so their neighbours' counts and shares take in part of that weight.", "These states are calculated without spin–orbit coupling, which would split Se 4p.", "The remaining notes are on the crystal's structure and ground state.", "r²SCAN can give a metal moments that are too large, or that the real one lacks, and can choose the wrong order."], "caution": "Some of these results are doubtful; see the notes after them.", "structure": {"cell": {"a": 6.968, "b": 11.283, "c": 6.484, "beta": 112.04}, "sites": [["Ni", "4a", 0, 0.0624, 0], ["Ni", "4a", 0.0167, 0.2248, 0.5195], ["Ga", "4a", 0.0077, 0.4118, 0.0106], ["Se", "4a", 0.3703, 0.0926, 0.1054], ["Se", "4a", 0.375, 0.2628, 0.623], ["S", "4a", 0.3606, 0.4187, 0.1262]], "relaxed_in": "r²SCAN", "starting_structure": "a calculated one from the Open Quantum Materials Database"}, "values": {"filled_shells": {"Ni 3d": {"electrons_per_atom": 8.6, "centre_eV": -2.56, "lower_mark_eV": -4.7, "upper_mark_eV": -1.2}, "Ga 4s": {"electrons_per_atom": 1.1, "centre_eV": -8.43, "lower_mark_eV": -14.9, "upper_mark_eV": -3.6}, "Ga 4p": {"electrons_per_atom": 1.7, "centre_eV": null, "lower_mark_eV": null, "upper_mark_eV": -2.2}, "Se 4p": {"electrons_per_atom": 4.6, "centre_eV": -4.23, "lower_mark_eV": -6.6, "upper_mark_eV": -1.6}, "S 3p": {"electrons_per_atom": 4.8, "centre_eV": -4.83, "lower_mark_eV": -6.9, "upper_mark_eV": -1.7}}, "states_at_the_fermi_level_per_eV_per_atom": 0.096, "mean_states_per_eV_per_atom_in_ranges_from_the_fermi_level": {"−1.5 to 0 eV": 0.46, "−0.3 to 0 eV": 0.075, "0 to 0.3 eV": 0.66, "0 to 1.5 eV": 0.33}, "shares_at_the_fermi_level_percent": {"Ni 3d": 74, "S 3p": 9, "Se 4p": 8, "Ga 4p": 2, "Ga 4s": 1, "the rest": 7}, "states_at_the_fermi_level_per_eV_per_atom_of_its_element": {"Ni 3d": 0.21, "Ga 4s": 0.004, "Ga 4p": 0.011, "Se 4p": 0.023, "S 3p": 0.05}}, "ground_state": {"method": "r²SCAN", "program": "our DFT code", "energy_above_hull_meV_per_atom": 71, "magnetic_order": "antiferromagnetic"}, "notes_on_the_results": {"notes": ["Part of Ga 4p lies far down, among the s bands, which pull its lower mark down to −14.5 eV, and can pull its centre too, which comes out at −7.16 eV, so neither is given as a value.", "Averaged over about 0.1 eV, the curve that gives the ranges' means has 0.257 at its own Fermi level, so the figures at the Fermi level depend much on how the states are smeared and sampled.", "Within 1.5 eV of the Fermi level the density of states, per eV and atom and averaged over about 0.1 eV, is highest (0.91) at the lower end of that range. Unaveraged, it is under 0.002, as in a gap or a very light band, from about +0.89 to +1.29 eV.", "The remaining notes are on the crystal's structure and ground state.", "The ground state's bands, in r²SCAN, touch or overlap only slightly, and that functional can close a real gap."]}, "run_times": {"this_property": ["Our DFT code, r²SCAN single point with density of states (12 atoms, 294 k-points, 1,584-point k-mesh for the density of states, spin-polarised): 9.9 min on 16 vCPUs (AMD EPYC)."]}}